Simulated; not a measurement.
{"material": "P6₃/mmc Mg(0001) on P4₂/n Hf₃Ge(110)", "family": "joints between two conductors", "design": {"substrate": "Hf3Ge", "film": "Mg", "fit": 1}, "method": "One abrupt interface between two stoichiometric slabs in vacuum, at 0 K, with the film strained to the substrate. Indices are on the axes of each space group's standard setting. Each crystal was relaxed beforehand in r²SCAN+rVV10 in VASP. The learned potential PET-MAD ranked its faces and endings, and with D3 chose the arrangement, and but for magnetic metals and some other magnets set the film's thinning and inner displacements and each slab's far face, which DFT holds as they are. r²SCAN+rVV10 in our DFT code (PAW, 480 eV, dipole correction) relaxed up to 6 Å on each side of the interface, and the same atoms of each slab alone, for up to three pairs of endings. The values are those of the pair with the highest work of separation less the cost of its two cuts, which is the potential's less what the bare slabs gain in DFT.", "check_against_measurements": {"summary": "The works were compared with published values for 30 pairs. The 6 pairs of solid elements, whose values rest on estimated surface energies, were 0.27 J/m² off (root mean square), but the 24 of a metal on a carbide, nitride or boride, mostly measured as liquid drops and then raised by 28% (the median by which the solid metals' calculated surface energies exceed their liquids' measured surface tensions), were 1.3 J/m² too high on average, and their differences hardly beat predicting none (1.15 against 1.26 J/m²). The work functions of 41 faces, nearly all of elements, were 0.31 eV off, and 0.11 eV too low on average. Works between other compounds, and the distance, are unchecked. About a fifth of the library was added after this comparison: most of its magnets, ordered alloys and semimetals, every crystal of over 24 atoms, and those with Pr, Nd or a noble gas.", "properties": {"work of separation": {"bar": "missed, with an error in a change of 1.18 J/m², against a bar of 0.45 and 1.44 for predicting no change", "least_change_taken_as_resolved": "1.45 J/m²"}, "contact potential": {"bar": "missed, with an error in a change of 0.41 eV, against a bar of 0.30 and 0.82 for predicting no change", "least_change_taken_as_resolved": "0.45 eV"}}}, "warnings": ["Only those faces of Hf₃Ge that have small cells were tried, so it may have one of lower energy.", "Nothing tests how far the two crystals would react in time, or whether this interface could be grown. Other faces, endings or oxygen contents can give very different values."], "substrate": {"formula": "Hf3Ge", "space_group": "P4_2/n", "lattice_lengths_A": [10.888, 10.888, 5.394], "face": "(110)", "cells_in_the_ending": 1, "outer_planes_before_relaxing": "Hf₄, Hf₄ at 0.5 Å, Hf₂ at 1.7 Å, Ge₂ at 2.2 Å", "on_the_relaxed_bare_face": "each element's outermost atom lies at a depth of 0.0 Å for Hf and 2.3 Å for Ge", "bare_work_function_eV": 3.91}, "film": {"formula": "Mg", "space_group": "P6_3/mmc", "lattice_lengths_A": [3.142, 3.142, 5.236], "face": "(0001)", "cells_in_the_ending": 1, "outer_planes_before_relaxing": "Mg, Mg at 2.6 Å", "note": "The lattice lengths are the unstrained crystal's, and the bare levels the strained film's.", "bare_work_function_eV": 3.81}, "fit": "10 cells of Mg(0001) on 1 of Hf₃Ge(110), with [1-100] along [001], in 83.0 Å² and 114 atoms; the film is strained by −0.9% and −2.0% in the plane and +0.8% along its normal", "values": {"work_of_separation_J_per_m2": 2.35, "shortest_distance_across_A": 2.95, "contact_potential_eV": -0.1}, "standard_errors": {}, "definitions": {"work_of_separation_J_per_m2": "The energy to part the interface into two relaxed slabs, with the film still strained.", "shortest_distance_across_A": "The shortest distance between an atom of the substrate and one of the film.", "contact_potential_eV": "The film's work function less the substrate's, on the bare faces that join."}, "search": ["the learned potential PET-MAD, with D3's dispersion, relaxed 30 placings of 3 pairs of endings, and has a work of separation of 2.56 J/m² for this one", "Hf₃Ge ends, before relaxing and in one cell of its face, in Hf₄, Hf₄ at 0.5 Å, Hf₂ at 1.7 Å, Ge₂ at 2.2 Å", "Mg ends, before relaxing and in one cell of its face, in Mg, Mg at 2.6 Å"], "other_endings": ["in the same DFT with Hf₃Ge ending in Hf₄, Hf₂Ge₂ at 0.5 Å, Ge₂ at 1.1 Å, Hf₂ at 1.6 Å, which ranks 0.25 J/m² behind: contact potential +0.24 eV and work of separation 2.02 J/m², with a bare work function of 3.57 eV for Hf₃Ge and Mg–Ge nearest across (its joined cell's furthest atom, of Mg, moved 0.79 Å)", "in the same DFT with Hf₃Ge ending in Hf₂, Ge₂ at 0.5 Å, Hf₂Ge₂ at 1.1 Å, Hf₄ at 1.6 Å, which ranks 0.44 J/m² behind: contact potential +0.13 eV and work of separation 1.92 J/m², with a bare work function of 3.68 eV for Hf₃Ge and Mg–Ge nearest across (its joined cell's furthest atom, of Mg, moved 0.80 Å)"], "bonding": "shortest distance across 2.95 Å (Mg–Hf, the film's atom first); contacts within 1.17 times their covalent radii and 0.7 Å of both atoms' shortest: Mg–Hf 28.9 per nm² at 2.95–3.37 Å", "structure": {"cell_A": [[5.394, 0.0, 0.0], [0.0, 15.397, 0.0], [0.0, 0.0, 40.32]], "symbols": "Hf Hf Ge Ge Hf Hf Ge Ge Hf Hf Hf Hf Hf Hf Hf Hf Ge Ge Hf Hf Ge Ge Hf Hf Hf Hf Hf Hf Hf Hf Hf Hf Hf Hf Ge Ge Hf Hf Ge Ge Hf Hf Hf Hf Hf Hf Hf Hf Ge Ge Hf Hf Ge Ge Hf Hf Hf Hf Hf Hf Hf Hf Hf Hf Mg Mg Mg Mg Mg Mg Mg Mg Mg Mg Mg Mg Mg Mg Mg Mg Mg Mg Mg Mg Mg Mg Mg Mg Mg Mg Mg Mg Mg Mg Mg Mg Mg Mg Mg Mg Mg Mg Mg Mg Mg Mg Mg Mg Mg Mg Mg Mg Mg Mg", "substrate_atoms": 64, "positions_from_the_learned_potential_A": [[5.31, 3.61, 6.87], [2.78, 11.31, 6.87], [3.96, 1.28, 7.09], [4.13, 8.98, 7.09], [1.29, 0.91, 7.7], [1.4, 8.61, 7.7], [1.28, 5.86, 7.66], [1.41, 13.56, 7.66], [4.02, 6.43, 8.09], [4.07, 14.13, 8.09], [2.7, 3.6, 8.32], [5.39, 11.29, 8.32], [0.02, 4.12, 9.81], [2.67, 11.82, 9.8], [4.2, 1.31, 9.9], [3.89, 9.01, 9.9], [1.54, 1.88, 10.28], [1.16, 9.58, 10.28], [1.5, 6.84, 10.29], [1.2, 14.54, 10.29], [4.23, 6.46, 10.88], [3.86, 14.15, 10.88], [2.84, 4.04, 11.44], [5.26, 11.74, 11.44], [2.72, 0.79, 12.61], [5.37, 8.48, 12.61], [0.14, 2.39, 12.68], [2.56, 10.09, 12.68], [2.56, 13.01, 13.06], [0.14, 5.31, 13.06], [5.37, 14.61, 13.14], [2.72, 6.91, 13.14], [5.25, 11.36, 14.33], [2.84, 3.66, 14.33], [3.85, 8.95, 14.84], [4.24, 1.25, 14.84], [1.2, 8.57, 15.43], [1.5, 0.87, 15.43], [1.16, 13.51, 15.47], [1.54, 5.81, 15.47], [3.88, 14.1, 15.82], [4.21, 6.4, 15.81], [2.67, 11.28, 15.94], [0.02, 3.58, 15.95], [0.02, 11.81, 17.54], [2.68, 4.1, 17.57], [4.17, 8.99, 17.59], [3.91, 1.29, 17.61], [1.54, 9.59, 17.98], [1.14, 1.89, 17.99], [1.54, 14.51, 18.03], [1.18, 6.81, 18.0], [4.25, 14.13, 18.55], [3.86, 6.43, 18.54], [2.85, 11.7, 19.3], [5.25, 4.0, 19.36], [2.68, 8.43, 20.35], [0.05, 0.72, 20.37], [5.3, 10.08, 20.21], [2.67, 2.38, 20.26], [2.35, 5.38, 20.49], [0.34, 13.04, 20.51], [5.37, 7.15, 20.71], [2.79, 14.73, 20.76], [1.72, 7.02, 33.45], [2.63, 5.48, 30.81], [1.72, 7.02, 28.2], [2.63, 5.47, 25.61], [1.79, 7.03, 23.11], [1.72, 10.1, 33.45], [2.63, 8.55, 30.81], [1.72, 10.1, 28.2], [2.62, 8.57, 25.62], [1.61, 10.21, 22.72], [4.42, 8.56, 33.45], [5.33, 7.02, 30.81], [4.42, 8.56, 28.2], [5.31, 7.01, 25.58], [4.37, 8.65, 23.08], [1.72, 13.18, 33.45], [2.63, 11.63, 30.81], [1.72, 13.18, 28.2], [2.66, 11.6, 25.57], [1.73, 13.21, 23.22], [4.42, 11.64, 33.45], [5.33, 10.09, 30.81], [4.42, 11.64, 28.2], [5.35, 10.12, 25.57], [4.25, 11.69, 22.76], [1.72, 0.86, 33.45], [2.63, 14.71, 30.81], [1.72, 0.86, 28.2], [2.65, 14.73, 25.67], [1.74, 0.88, 23.09], [4.42, 14.72, 33.45], [5.33, 13.17, 30.81], [4.42, 14.72, 28.2], [5.32, 13.16, 25.66], [4.55, 14.7, 23.14], [1.72, 3.94, 33.45], [2.63, 2.4, 30.81], [1.72, 3.94, 28.2], [2.65, 2.41, 25.61], [1.64, 3.87, 22.98], [4.42, 2.4, 33.45], [5.33, 0.86, 30.81], [4.42, 2.4, 28.2], [5.35, 0.87, 25.63], [4.38, 2.35, 22.85], [4.42, 5.48, 33.45], [5.33, 3.94, 30.81], [4.42, 5.48, 28.2], [5.33, 3.93, 25.56], [4.41, 5.37, 22.91]], "relaxed_positions_A": [[5.31, 3.61, 6.87], [2.78, 11.31, 6.87], [3.96, 1.28, 7.09], [4.13, 8.98, 7.09], [1.29, 0.91, 7.7], [1.4, 8.61, 7.7], [1.28, 5.86, 7.66], [1.41, 13.56, 7.66], [4.02, 6.43, 8.09], [4.07, 14.13, 8.09], [2.7, 3.6, 8.32], [5.39, 11.29, 8.32], [0.02, 4.12, 9.81], [2.67, 11.82, 9.8], [4.2, 1.31, 9.9], [3.89, 9.01, 9.9], [1.54, 1.88, 10.28], [1.16, 9.58, 10.28], [1.5, 6.84, 10.29], [1.2, 14.54, 10.29], [4.23, 6.46, 10.88], [3.86, 14.15, 10.88], [2.84, 4.04, 11.44], [5.26, 11.74, 11.44], [2.72, 0.79, 12.61], [5.37, 8.48, 12.61], [0.14, 2.39, 12.68], [2.56, 10.09, 12.68], [2.56, 13.01, 13.06], [0.14, 5.31, 13.06], [5.37, 14.61, 13.14], [2.72, 6.91, 13.14], [5.25, 11.36, 14.33], [2.84, 3.66, 14.33], [3.85, 8.95, 14.84], [4.24, 1.25, 14.84], [1.2, 8.57, 15.43], [1.5, 0.87, 15.43], [1.16, 13.51, 15.47], [1.54, 5.81, 15.47], [3.89, 14.1, 15.81], [4.2, 6.4, 15.8], [2.66, 11.28, 15.93], [0.03, 3.58, 15.95], [0.03, 11.8, 17.54], [2.69, 4.1, 17.55], [4.15, 8.98, 17.61], [3.93, 1.29, 17.63], [1.52, 9.57, 18.0], [1.16, 1.88, 18.0], [1.55, 14.49, 18.04], [1.18, 6.79, 18.01], [4.26, 14.13, 18.55], [3.87, 6.42, 18.54], [2.84, 11.69, 19.29], [5.23, 3.99, 19.36], [2.67, 8.43, 20.37], [0.08, 0.72, 20.39], [5.27, 10.06, 20.22], [2.71, 2.34, 20.28], [2.33, 5.38, 20.47], [0.38, 13.04, 20.49], [5.35, 7.16, 20.7], [2.82, 14.75, 20.76], [1.72, 7.02, 33.46], [2.63, 5.47, 30.82], [1.72, 7.02, 28.21], [2.63, 5.47, 25.62], [1.78, 7.04, 23.1], [1.72, 10.1, 33.46], [2.63, 8.55, 30.82], [1.72, 10.1, 28.21], [2.61, 8.58, 25.63], [1.62, 10.23, 22.71], [4.42, 8.56, 33.46], [5.33, 7.01, 30.82], [4.42, 8.56, 28.21], [5.3, 7.01, 25.59], [4.38, 8.66, 23.09], [1.72, 13.18, 33.46], [2.63, 11.63, 30.82], [1.72, 13.18, 28.21], [2.66, 11.61, 25.58], [1.73, 13.23, 23.22], [4.42, 11.64, 33.46], [5.33, 10.09, 30.82], [4.42, 11.64, 28.21], [5.35, 10.13, 25.6], [4.23, 11.71, 22.72], [1.72, 0.86, 33.46], [2.63, 14.71, 30.82], [1.72, 0.86, 28.21], [2.65, 14.73, 25.68], [1.76, 0.87, 23.11], [4.42, 14.72, 33.46], [5.33, 13.17, 30.82], [4.42, 14.72, 28.21], [5.32, 13.16, 25.67], [4.55, 14.71, 23.15], [1.72, 3.94, 33.46], [2.63, 2.4, 30.82], [1.72, 3.94, 28.21], [2.65, 2.41, 25.63], [1.63, 3.86, 22.97], [4.42, 2.4, 33.46], [5.33, 0.86, 30.82], [4.42, 2.4, 28.21], [5.35, 0.87, 25.65], [4.39, 2.35, 22.86], [4.42, 5.48, 33.46], [5.33, 3.93, 30.82], [4.42, 5.48, 28.21], [5.33, 3.93, 25.57], [4.39, 5.37, 22.88]], "largest_force_eV_per_A": 0.05}, "run_times": ["structure search with the learned potential PET-MAD and D3 (114 atoms): 161 s on 16 vCPUs (AMD EPYC).", "r²SCAN+rVV10 relaxation of a slab in our DFT code, 7 runs (50 to 114 atoms): 32 to 756 s each on 16 vCPUs (AMD EPYC, Intel Xeon).", "r²SCAN+rVV10 single point of a slab in our DFT code, 7 runs (50 to 114 atoms): 70 to 402 s each on 16 vCPUs (AMD EPYC)."]}